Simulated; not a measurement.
{"formula": "Ta2FeB2", "space_group": "P4/mbm", "property": "surface energy and work function", "of": {"face": "(1 0 0)", "terminations": ["Fe, with B at 0.64 Å beneath it as cut", "B, with Ta at 0.43 Å beneath it as cut"]}, "method": {"name": "r²SCAN on a slab", "program": "dft", "known_error": "In our r²SCAN tests on four faces of Fe and Ni, work functions were 0.25 to 1.0 eV too low, and Fe's mean surface energy matched measurement; other magnets' are untested."}, "notes": ["The slab was started in the crystal's magnetic order, and no other was tried at the face.", "The surface stress is rough: in our test on one face of a metal, it went from 0.8 to 1.9 N/m with the mesh and the thickness.", "The moments are sizes, for each element's outermost atoms, however deep those lie. Each is within a sphere whose radius is about 0.4 of its atom's shortest bond, so a change in that bond at the face changes the value by that alone.", "The slab's two sides differ, so its energy and stress are their means, and any pair of numbers is in the order of the terminations.", "The slab is bare and stoichiometric. A learned potential (PET-OMat) chose its cut and starting positions, from which r²SCAN relaxed it, with its middle held. A reconstruction may have been missed, and no other thickness was tried.", "The values leave out spin–orbit coupling.", "The remaining notes are on the crystal's structure and ground state.", "r²SCAN can give a metal moments that are too large, or that the real one lacks, and can choose the wrong order."], "structure": {"cell": {"a": 5.884, "c": 3.252}, "sites": [["Ta", "4g", 0.1811, 0.6811, 0], ["Fe", "2b", 0, 0, 0.5], ["B", "4h", 0.3916, 0.8916, 0.5]], "relaxed_in": "r²SCAN", "starting_structure": "a calculated one from the Materials Project", "slab": {"atoms": 20, "thickness_A": 11.8, "surface_cell": {"a": 3.25, "b": 5.88, "gamma": 90.0}}}, "values": {"mean_surface_energy_J_per_m2": 3.51, "work_function_eV": [4.34, 4.23], "mean_tensile_surface_stress_averaged_over_directions_N_per_m": 2.7, "outer_atoms_move_out_from_slab_middle_A": [{"Fe": -0.08}, {"B": -0.29}], "moment_within_spheres_of_topmost_atoms_μB": [{"Fe": 2.97}, {"Fe": 1.98}], "their_moment_within_spheres_in_the_crystal_μB": [{"Fe": 2.19}, {"Fe": 2.19}]}, "ground_state": {"method": "r²SCAN", "program": "dft", "energy_above_hull_meV_per_atom": 0, "magnetic_order": "antiferromagnetic"}, "notes_on_the_results": {"notes": ["The cut breaks 20.9 Ta–B (2.39 Å), 20.9 Ta–Fe (2.70 Å), 15.7 Ta–Ta (3.01 to 3.05 Å), 10.5 Fe–B (2.39 Å) and 5.2 B–B (1.80 Å) bonds per nm², for the two new faces together.", "Another cut of this face gives 3.53 J/m²."]}, "run_times": {"this_property": ["The learned potential PET-OMat, first guess at the structure, which DFT may not use (10 atoms): 10 s on 4 vCPUs (AMD EPYC).", "The learned potential PET-OMat, screening and relaxations of candidate slabs, 3 runs (at most 96 atoms): from 31 s (1 face) to 80 s (11 faces) on 16 vCPUs (Intel Xeon), summing to 2.5 min.", "r²SCAN relaxation in a fixed cell, 5 runs (spin-polarised, cell with vacuum): from 63 s (20 atoms, 84 k-points, 5 steps) to 3.4 min (60 atoms, 30 k-points, 6 steps) on 16 vCPUs (AMD EPYC), summing to 10 min.", "r²SCAN single point, 10 runs (spin-polarised): from 29 s (10 atoms, 1,904 k-points) to 3.6 min (60 atoms, 63 k-points, cell with vacuum) on 16 vCPUs (AMD EPYC), summing to 15 min.", "Together these used 7.3 vCPU-hours.", "These runs were for 5 cuts of its faces together."]}}